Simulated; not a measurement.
{"formula": "PaS4I", "space_group": "P2_1/m", "property": "relaxed structure and formation energy", "method": {"name": "r²SCAN+rVV10", "program": "dft", "known_error": "On compounds of Pa to Cm in our tests, with or without rVV10, it missed over 50 measured formation enthalpies by 0.07 to 0.08 eV per atom and 147 volumes by 2.2% on average. Its competing phases and elements may have used any of our builds. Put on one zero, their energies agreed within 0.13 meV per atom in nine of ten, but about one magnetic run in fifty ended in another state."}, "notes": ["The values with spin–orbit coupling rest on a further run, with no atom moved. All the others leave it out. With Pa to Cm we haven't tested the coupling's effect on the formation energy against measurement, and it can differ much between functionals and between programs.", "The hull is built from a list of measured and predicted phases of these elements, in the same method. Most of those were relaxed by a learned potential and then loosely by DFT, which in a few left the potential's cell as it was.", "In our tests the cohesive energies of Th to Cm missed by up to 1 eV per atom.", "A label such as S1 counts that element's sites, in the structure's order.", "Our list of phases has no other structure of this formula, so none was compared.", "Few compounds of Pa have been made, so a missing competing phase is likelier than usual.", "Protactinium has no stable isotope, so this crystal is radioactive.", "The gap in r²SCAN+rVV10 is typically 20 to 30% too narrow, by our tests.", "With spin–orbit coupling a gap in r²SCAN+rVV10 is usually too narrow, so it needn't be nearer the real one than the gap without."], "structure": {"cell": {"a": 7.41, "b": 7.529, "c": 7.165, "beta": 117.26}, "sites": [["Pa", "2e", 0.0601, 0.25, 0.0485], ["S", "4f", 0.0609, 0.518, 0.3017], ["S", "4f", 0.2359, 0.5156, 0.9299], ["I", "2e", 0.4881, 0.25, 0.3922]], "relaxed_in": "r²SCAN+rVV10", "before_relaxation": {"source": "a calculated one from the Alexandria database", "space_group": "P2_1/m", "cell": {"a": 7.945, "b": 7.529, "c": 8.029, "beta": 118.47}, "sites": [["Pa", "2e", 0.0617, 0.25, 0.0478], ["S", "4f", 0.0576, 0.5166, 0.2746], ["S", "4f", 0.2214, 0.5165, 0.9417], ["I", "2e", 0.4663, 0.25, 0.3589]]}}, "values": {"formation_energy_eV_per_atom": -1.03, "energy_above_hull_meV_per_atom": 15, "cohesive_energy_eV_per_atom": 4.47, "band_gap_eV": 1.1, "gap_is_direct": false, "least_direct_gap_eV": 1.18, "density_g_per_cm3": 4.54, "volume_Å3_per_atom": 29.61, "magnetic_order": "none", "formation_energy_with_spin_orbit_eV_per_atom": -1.033, "band_gap_with_spin_orbit_eV": 0.95, "least_direct_gap_with_spin_orbit_eV": 0.97, "dimensions_of_bonding": 1, "is_polar": false, "nearest_neighbours_Å": {"S–S": 2.08, "Pa–S": 2.71, "Pa–I": 2.99}, "neighbours": {"Pa": "8 S at 2.71 to 2.87 Å and 1 I at 2.99 Å", "S1": "1 S at 2.08 Å and 2 Pa at 2.71 and 2.84 Å", "S2": "1 S at 2.08 Å and 2 Pa at 2.73 and 2.87 Å", "I": "1 Pa at 2.99 Å"}, "shortest_distances_of_other_pairs_Å": {"Pa–Pa": 3.86}, "lowest_mixture_of_other_formulas": [{"formula": "PaS2I", "space_group": "Pmmn", "share_of_atoms": 0.667, "formation_energy_eV_per_atom": -1.568, "structure_is_from": "Alexandria"}, {"formula": "S", "share_of_atoms": 0.333}], "energy_above_that_mixture_meV_per_atom": 15}, "notes_on_the_results": {"notes": ["DFT reaches this structure both by itself and after a learned potential has taken the relaxation's first steps. No distortion of lower symmetry was looked for, except any that an order of spins or orbitals brings, so the crystal may be unstable against one.", "Through its 8 S and 1 I, Pa shares faces with 2 Pa.", "The strongest bonds, judged by their lengths, form chains, and the shortest contact between those is S–S at 3.36 Å.", "The formation energy is relative to tetragonal Pa, orthorhombic S₈ and solid I₂.", "No moments survive from a start with parallel spins.", "The band gap is indirect, from the zone-boundary point k = (0.5, 0, 0) to a point near k = (0.04, 0.39, 0). The least direct gap lies at the zone-boundary point k = (0.5, 0, 0). Here k is in the reciprocal axes of the conventional cell."]}, "run_times": {"relaxation_and_ground_state": ["The learned potential PET-MAD, first guess at the structure, which DFT may not use (12 atoms): 9 s on 4 vCPUs (AMD EPYC).", "r²SCAN+rVV10 single point, 3 runs (12 atoms): from 11 s (16 k-points) to 25 s (3×3×3 k-mesh, spin-polarised) on 4 vCPUs (Intel Xeon), summing to 61 s.", "r²SCAN+rVV10 relaxation, 4 runs (12 atoms): from 6 s (120 k-points, 2 steps) to 23 s (120 k-points, 15 steps) on 16 vCPUs, summing to 55 s.", "r²SCAN+rVV10 relaxation (12 atoms, 16 k-points, 4 steps): 22 s on 4 vCPUs (Intel Xeon).", "r²SCAN+rVV10 single point with band energies (12 atoms, 36 k-points, bands at 75 k-points): 17 s on 16 vCPUs (Intel Xeon).", "r²SCAN+rVV10 single point with band energies (12 atoms, 36 k-points, bands at 18 k-points): 17 s on 4 vCPUs (Intel Xeon).", "r²SCAN+rVV10+SOC single point with band energies, 2 runs (12 atoms, 16 k-points): 13 s (with a search for the band edges over many further k-points) and 16 s (bands at 14 k-points) on 16 vCPUs (Intel Xeon).", "Together these used 34 vCPU-minutes."]}}